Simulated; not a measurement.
{"formula": "YTiRu2", "space_group": "P4/mmm", "property": "plasma frequency and Fermi velocity", "method": {"name": "r²SCAN", "program": "The DFT code and BoltzTraP2 26.3.1", "known_error": "In our tests on 28 metals, its plasma frequencies missed the measured ones by 13% in the median and were mostly too high, most of all in the magnets Fe and FeSn, at 1.7 and 2.6 times the measured."}, "notes": ["BoltzTraP2 interpolated the bands from 288 irreducible k-points. The sums over the Fermi surface are at 300 K, without spin–orbit coupling. The plasma frequency is Drude's, unscreened. All electrons are taken to have one mean free path λ, which isn't calculated. Correlations that make electrons heavier are left out."], "structure": {"cell": {"a": 3.19, "c": 6.622}, "sites": [["Y", "1a", 0, 0, 0], ["Ti", "1b", 0, 0, 0.5], ["Ru", "2h", 0.5, 0.5, 0.2815]], "relaxed_in": "r²SCAN", "starting_structure": "a calculated one from the Alexandria database"}, "values": {"plasma_frequency_eV": 5.62, "rms_fermi_velocity_1e5_m_per_s": 7.09, "resistivity_times_mean_free_path_1e-16_ohm_m2": 11.5, "lowest_plasma_frequency_eV": 5.46, "highest_plasma_frequency_eV": 5.69, "resistivity_times_mean_free_path_along_best_axis_1e-16_ohm_m2": 11.2, "resistivity_times_mean_free_path_along_worst_axis_1e-16_ohm_m2": 12.1}, "ground_state": {"method": "r²SCAN", "program": "dft", "energy_above_hull_meV_per_atom": 74, "magnetic_order": "none"}, "notes_on_the_results": {"notes": ["The plasma frequency is 5.69 eV in the ab plane and 5.46 along c, with a root mean square of 5.62. On their own k-mesh, these sums have 0.40 states per eV and atom at the Fermi level.", "The resistivity times λ is 11.2 × 10⁻¹⁶ Ω m² in the ab plane and 12.1 along c, with a harmonic mean of 11.5."]}, "run_times": {"this_property": ["r²SCAN single point with band energies, 3 runs (4 atoms, 648 k-points): from 8 s (bands at 108 k-points) to 10 s (bands at 320 k-points) on 4 vCPUs, summing to 28 s.", "BoltzTraP2, band interpolation and Boltzmann transport, 2 runs (4 atoms, 5 bands): 9 s (108 irreducible k-points) and 11 s (288 irreducible k-points) on 4 vCPUs (AMD EPYC).", "Together these used 3.2 vCPU-minutes."]}}